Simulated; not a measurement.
{"material": "amorphous SiO₂/largely crystalline HfO₂ with an oxide layer of 75% La and 25% Ga", "family": "dipole layers between amorphous silica and largely crystalline hafnia", "design": {"dopant": "La", "codopant": "Ga", "share": 25}, "added_cations_1e14_per_cm2": {"Ga": 1.81, "La": 5.44}, "method": "Learned potentials made this structure. NEP89 quenched the two films, and PET-MAD relaxed them, and then, with every mass set to 25 u, melted the middle of the stack at 5000 K, held it at 3200 K for 4.5 ps, cooled it to 1400 K in 9 ps and then to 100 K, and relaxed it. r²SCAN at 500 eV (PAW, Γ point, dipole correction) then relaxed it for up to 12 steps, towards 0.12 eV/Å. Atoms tagged 0 stayed where the potentials put them, and those tagged 2 moved as one body. The undoped stacks' and crystalline oxides' values were calculated beforehand in the DFT code, with the same PAW files. A threshold shift is the vacuum step of a blank, which is the same stack with a layer of HfO₂, less this stack's.", "check_against_measurements": "This method missed its check: for six elements, differences between mean shifts were 0.32 V off, where 0.25 was allowed and predicting no change gives 0.44. That supports a large change's direction, and not its size. The other quantities are unchecked. No measured shift was compared for Ga.", "limits": "There is no silicon channel, gate metal or fixed charge, and the layer was put at the interface by hand. The potentials have no explicit long-range electrostatics. PET-MAD's energies favour large dipoles more than r²SCAN's do, so it probably exaggerates differences between layers. The slab's free faces can set its gap. The melt's height is fixed by an assumed volume for each oxide, which the added thickness mostly repeats.", "note": "This is one small glass. Its step scatters from glass to glass by 0.6 to 1.2 V, depending on the layer, so only the mean of many is a prediction. A state's shares are as the DFT code divides it among the atoms, and another division would give other shares.", "zero_of_the_shifts": "The blank only adds HfO₂ to HfO₂, which should shift nothing, yet its vacuum step lies 0.26 ± 0.05 V from that of the stack with no layer, for an unknown cause. So the zero of these shifts is unsure by about that much, and those from the blank were mostly more negative than the measured ones.", "threshold_shift_of_all_cells_V": {"mean": -0.557, "standard_error": 0.062, "cells": 128, "mean_from_the_stack_with_no_layer": -0.292}, "r2SCAN": {"vacuum_step_hafnia_less_silica_eV": -0.98, "slab_gap_eV": 4.266, "highest_filled_state_shares": {"Si": 0.0, "O": 0.95, "Hf": 0.04, "La": 0.01, "Ga": 0.0}, "lowest_empty_state_shares": {"Si": 0.05, "O": 0.53, "Hf": 0.11, "La": 0.25, "Ga": 0.06}, "threshold_shift_V": -1.103, "largest_force_left_eV_per_angstrom": 0.895, "dopants": {"Ga": {"effective_coordination_number": 3.99, "oxygen_bond_angstrom": 1.844, "share_of_its_oxygens_on_Si": 0.57, "share_of_its_oxygens_on_Hf": 0.43}, "La": {"effective_coordination_number": 4.82, "oxygen_bond_angstrom": 2.405, "share_of_its_oxygens_on_Si": 0.21, "share_of_its_oxygens_on_Hf": 0.75}}, "Si_O_Si_bridges": 43, "oxygens_on_one_Si": 10, "O_O_bonds": 0}, "structure_from_the_learned_potentials": {"cell_angstrom": [10.5, 10.5, 29.0], "elements": "Si Si Si O O Si O Si O O O O O Si O Si O Si O O O Si O O Si O O O O O Si Si Si O Si Si O Si O O O O Si O Si O O O O O Si Si O O O Si Si O O O Si O O Si O O O O O O O O Hf O O O Hf O O O O O O O O O O O Hf Hf O O O O Hf O Hf Hf Hf Hf Hf O O O O Hf O Hf O Hf Hf O O O O Hf O O Hf O Hf Hf Hf O O Hf Hf O Hf Hf O O O O Hf O O O O O O O O O La O O O O Ga La O O La O La O O Ga O O La O La", "tags": "10000010011110101010001000001111110011000001101000111111111011110110100012221221221222211111122111212121121212221121112221122111221221211122122111111111111111111111", "positions_angstrom": [[3.876, 6.446, 11.916], [4.351, 6.326, 8.741], [2.448, 8.462, 7.892], [2.838, 4.144, 6.052], [7.627, 9.33, 5.194], [5.653, 1.527, 7.642], [4.994, 0.918, 8.991], [7.677, 0.293, 5.889], [6.146, 0.677, 6.322], [1.055, 2.852, 12.355], [8.419, 1.192, 16.713], [3.056, 7.815, 12.128], [3.213, 5.296, 12.863], [7.079, 5.138, 5.994], [7.846, 7.773, 12.197], [1.261, 4.443, 6.302], [1.83, 3.842, 10.231], [0.442, 7.311, 6.243], [3.897, 9.867, 10.778], [1.574, 8.473, 6.509], [0.241, 3.421, 5.501], [9.214, 2.897, 5.817], [9.006, 2.178, 12.056], [8.537, 1.519, 5.158], [8.112, 7.9, 5.824], [5.745, 7.101, 8.583], [7.882, 7.853, 7.445], [10.353, 6.924, 7.694], [9.582, 4.038, 9.653], [2.37, 10.079, 12.991], [0.16, 7.438, 9.251], [9.38, 0.899, 11.126], [0.759, 10.212, 12.911], [0.631, 6.091, 9.997], [7.291, 6.694, 8.434], [4.309, 4.074, 6.731], [5.294, 6.594, 12.784], [9.07, 8.644, 11.697], [3.362, 9.729, 8.24], [4.557, 2.524, 7.043], [8.149, 4.062, 5.433], [8.451, 0.153, 7.307], [8.473, 1.536, 8.175], [9.636, 8.265, 10.222], [3.593, 0.276, 9.499], [7.405, 5.312, 7.586], [1.411, 8.448, 9.137], [3.285, 7.091, 7.806], [7.002, 2.208, 8.245], [9.685, 7.836, 5.39], [3.626, 9.329, 12.265], [8.442, 4.793, 10.586], [8.057, 6.224, 9.813], [3.679, 2.612, 12.015], [8.827, 6.086, 14.654], [9.61, 4.794, 15.195], [10.002, 3.384, 12.574], [9.133, 1.178, 9.59], [0.682, 5.038, 15.513], [4.376, 4.826, 8.165], [2.324, 2.618, 11.167], [4.029, 6.186, 10.334], [2.507, 1.399, 10.007], [0.618, 4.558, 9.454], [0.984, 4.418, 7.922], [0.389, 0.424, 11.469], [5.042, 9.441, 13.017], [9.368, 2.627, 7.415], [2.42, 1.083, 19.664], [7.318, 6.586, 5.26], [1.026, 5.926, 5.664], [5.529, 4.662, 5.805], [1.506, 9.718, 19.664], [3.833, 6.363, 22.02], [6.32, 1.117, 23.779], [3.833, 9.862, 22.021], [6.123, 2.854, 19.744], [6.362, 6.363, 21.822], [1.115, 6.359, 21.843], [5.194, 4.653, 20.202], [6.319, 4.614, 23.776], [3.521, 1.109, 23.839], [5.054, 1.121, 20.197], [8.76, 8.111, 23.842], [1.075, 4.61, 23.799], [6.32, 8.119, 23.772], [9.09, 2.856, 22.027], [10.487, 8.064, 20.121], [6.35, 10.077, 19.666], [4.3, 5.476, 14.529], [5.644, 8.099, 19.824], [2.311, 2.836, 17.819], [10.449, 4.596, 20.189], [6.362, 9.87, 21.818], [2.372, 6.36, 23.422], [10.155, 2.807, 18.337], [1.463, 6.436, 19.716], [9.281, 4.722, 18.536], [10.207, 1.108, 22.322], [9.24, 0.896, 18.55], [7.613, 9.861, 23.407], [7.532, 1.433, 19.518], [1.117, 9.861, 21.841], [0.275, 0.538, 14.205], [0.058, 6.352, 18.043], [2.372, 2.858, 23.422], [7.39, 4.158, 18.852], [10.204, 4.608, 22.325], [8.401, 6.414, 19.454], [7.613, 6.361, 23.409], [2.372, 9.86, 23.423], [9.089, 9.859, 22.025], [2.622, 6.407, 17.863], [0.06, 9.838, 18.208], [6.364, 2.859, 21.819], [1.243, 2.796, 19.667], [4.997, 2.835, 18.023], [6.948, 1.65, 14.301], [7.612, 2.857, 23.408], [3.52, 8.11, 23.838], [4.951, 4.612, 22.303], [3.612, 4.571, 18.005], [6.426, 6.202, 19.484], [1.117, 2.854, 21.84], [3.835, 2.861, 22.023], [9.238, 8.055, 18.37], [3.668, 1.022, 17.96], [5.415, 10.338, 17.914], [4.95, 8.114, 22.301], [4.952, 1.112, 22.302], [5.862, 4.232, 14.42], [1.076, 8.111, 23.799], [8.759, 4.607, 23.84], [3.392, 1.229, 16.017], [10.206, 8.11, 22.324], [2.555, 8.038, 20.014], [3.733, 7.188, 15.379], [8.782, 4.318, 16.514], [1.076, 1.112, 23.799], [8.762, 1.107, 23.841], [10.44, 1.106, 20.23], [9.09, 6.36, 22.03], [3.519, 4.612, 23.837], [2.452, 4.572, 19.707], [1.839, 2.564, 15.414], [8.162, 9.594, 19.051], [7.365, 7.427, 17.427], [10.32, 8.821, 12.808], [7.02, 8.526, 14.784], [6.312, 8.121, 13.13], [5.981, 2.782, 12.494], [9.634, 8.294, 16.281], [3.402, 4.364, 15.918], [1.323, 7.138, 16.065], [8.431, 10.19, 11.669], [6.754, 2.92, 16.174], [9.719, 3.483, 14.185], [9.42, 4.785, 11.971], [8.083, 7.369, 15.725], [7.098, 4.026, 10.969], [2.794, 9.663, 17.937], [4.573, 8.129, 17.37], [5.238, 5.828, 17.863], [8.499, 0.038, 14.794]]}, "structure_after_r2SCAN": {"cell_angstrom": [10.5, 10.5, 29.0], "elements": "Si Si Si O O Si O Si O O O O O Si O Si O Si O O O Si O O Si O O O O O Si Si Si O Si Si O Si O O O O Si O Si O O O O O Si Si O O O Si Si O O O Si O O Si O O O O O O O O Hf O O O Hf O O O O O O O O O O O Hf Hf O O O O Hf O Hf Hf Hf Hf Hf O O O O Hf O Hf O Hf Hf O O O O Hf O O Hf O Hf Hf Hf O O Hf Hf O Hf Hf O O O O Hf O O O O O O O O O La O O O O Ga La O O La O La O O Ga O O La O La", "tags": "10000010011110101010001000001111110011000001101000111111111011110110100012221221221222211111122111212121121212221121112221122111221221211122122111111111111111111111", "positions_angstrom": [[3.704, 6.358, 11.843], [4.351, 6.326, 8.741], [2.448, 8.462, 7.892], [2.838, 4.144, 6.052], [7.627, 9.33, 5.194], [5.653, 1.527, 7.642], [5.005, 0.9, 8.988], [7.677, 0.293, 5.889], [6.146, 0.677, 6.322], [1.067, 2.695, 12.25], [8.439, 0.812, 16.575], [2.949, 7.765, 12.033], [2.944, 5.183, 12.637], [7.079, 5.138, 5.994], [7.75, 7.738, 12.244], [1.261, 4.443, 6.302], [1.838, 3.826, 10.206], [0.442, 7.311, 6.243], [3.892, 9.879, 10.792], [1.574, 8.473, 6.509], [0.241, 3.421, 5.501], [9.214, 2.897, 5.817], [9.02, 2.104, 12.007], [8.537, 1.519, 5.158], [8.112, 7.9, 5.824], [5.745, 7.101, 8.583], [7.882, 7.853, 7.445], [10.353, 6.924, 7.694], [9.591, 4.018, 9.613], [2.296, 9.981, 12.971], [0.156, 7.427, 9.246], [9.36, 0.806, 11.1], [0.679, 10.027, 12.842], [0.625, 6.086, 10.0], [7.291, 6.694, 8.434], [4.309, 4.074, 6.731], [5.122, 6.377, 12.701], [8.973, 8.548, 11.645], [3.362, 9.729, 8.24], [4.557, 2.524, 7.043], [8.149, 4.062, 5.433], [8.451, 0.153, 7.307], [8.473, 1.536, 8.175], [9.559, 8.221, 10.163], [3.596, 0.263, 9.493], [7.405, 5.312, 7.586], [1.403, 8.443, 9.136], [3.285, 7.091, 7.806], [7.002, 2.208, 8.245], [9.685, 7.836, 5.39], [3.568, 9.246, 12.237], [8.45, 4.746, 10.558], [8.041, 6.193, 9.815], [3.697, 2.528, 11.934], [8.24, 5.569, 14.538], [9.612, 4.775, 14.978], [10.048, 3.294, 12.492], [9.132, 1.14, 9.574], [0.517, 5.568, 15.006], [4.376, 4.826, 8.165], [2.334, 2.577, 11.103], [3.949, 6.172, 10.276], [2.482, 1.37, 9.937], [0.624, 4.555, 9.452], [0.984, 4.418, 7.922], [0.352, 0.278, 11.42], [4.97, 9.258, 13.013], [9.368, 2.627, 7.415], [2.549, 0.499, 19.398], [7.318, 6.586, 5.26], [1.026, 5.926, 5.664], [5.529, 4.662, 5.805], [1.57, 9.179, 19.457], [3.987, 5.809, 21.809], [6.474, 0.562, 23.568], [3.987, 9.308, 21.811], [6.202, 2.302, 19.492], [6.516, 5.809, 21.611], [1.269, 5.805, 21.632], [5.36, 4.096, 20.002], [6.473, 4.06, 23.566], [3.674, 0.555, 23.629], [5.166, 0.588, 19.995], [8.914, 7.557, 23.632], [1.228, 4.055, 23.588], [6.474, 7.565, 23.561], [9.243, 2.302, 21.817], [10.571, 7.551, 19.951], [6.419, 9.53, 19.481], [3.998, 5.096, 14.324], [5.703, 7.534, 19.679], [2.372, 2.248, 17.598], [10.619, 4.05, 20.002], [6.516, 9.316, 21.607], [2.526, 5.806, 23.212], [10.25, 2.252, 18.172], [1.593, 5.885, 19.513], [9.419, 4.188, 18.396], [10.361, 0.554, 22.112], [9.301, 0.349, 18.356], [7.767, 9.307, 23.196], [7.628, 0.874, 19.349], [1.27, 9.307, 21.631], [0.138, 0.278, 14.162], [0.163, 5.887, 17.939], [2.525, 2.304, 23.211], [7.504, 3.561, 18.526], [10.358, 4.053, 22.114], [8.475, 5.816, 19.314], [7.766, 5.806, 23.198], [2.525, 9.306, 23.212], [9.243, 9.305, 21.815], [2.725, 5.905, 17.692], [0.136, 9.226, 17.942], [6.518, 2.305, 21.609], [1.368, 2.227, 19.456], [5.079, 2.276, 17.735], [6.994, 1.482, 14.197], [7.766, 2.303, 23.198], [3.674, 7.556, 23.628], [5.105, 4.058, 22.092], [3.598, 4.039, 17.686], [6.498, 5.658, 19.246], [1.271, 2.3, 21.63], [3.989, 2.307, 21.813], [9.248, 7.477, 18.277], [3.73, 0.443, 17.659], [5.453, 9.754, 17.738], [5.104, 7.56, 22.09], [5.106, 0.558, 22.092], [5.636, 3.958, 14.268], [1.23, 7.557, 23.589], [8.912, 4.053, 23.63], [3.314, 0.626, 15.749], [10.359, 7.556, 22.114], [2.642, 7.536, 19.787], [3.676, 6.81, 15.221], [9.138, 4.074, 16.394], [1.23, 0.558, 23.589], [8.916, 0.553, 23.63], [10.579, 0.502, 19.996], [9.244, 5.806, 21.82], [3.673, 4.058, 23.627], [2.574, 3.997, 19.459], [1.728, 1.962, 15.273], [8.253, 9.067, 18.912], [7.232, 6.896, 17.441], [10.253, 8.648, 12.716], [6.719, 8.147, 14.877], [6.144, 7.845, 13.149], [6.006, 2.623, 12.376], [9.414, 7.779, 16.183], [3.133, 3.897, 15.655], [1.37, 7.311, 16.135], [8.378, 10.115, 11.625], [6.907, 2.884, 16.01], [9.889, 3.379, 14.106], [9.453, 4.71, 11.931], [7.841, 6.939, 15.676], [7.124, 3.954, 10.91], [2.802, 9.068, 17.608], [4.687, 7.541, 17.2], [5.312, 5.151, 17.59], [8.256, -0.312, 14.68]]}, "run_times": ["melt and quench of 2 cells with the learned potential PET-MAD, 64 runs (164 atoms): 2,234 to 7,259 s each on 4 vCPUs (AMD EPYC, Intel Xeon).", "r²SCAN relaxation, 128 runs (164 atoms): 120 to 1,363 s each on 16 vCPUs (AMD EPYC, Intel Xeon).", "HSE06 single point, 4 runs (164 atoms): 431 to 812 s each on 16 vCPUs (AMD EPYC, Intel Xeon)."]}